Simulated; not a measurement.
{"formula": "Ba4SrAg", "space_group": "P2_1/m", "property": "magnetic ground state among collinear orders", "method": {"name": "r²SCAN", "program": "dft", "known_error": "On metals with no moment on V to Ni or in an f shell in our tests, it told rightly whether a magnet has a net moment or is an antiferromagnet in 4 of 7, gave moments to 7 of 18 that have no magnetic order, and made weak magnets' moments several times too large. Its competing phases and elements may have used any of our builds. Put on one zero, their energies agreed within 0.13 meV per atom in nine of ten, but about one magnetic run in fifty ended in another state."}, "notes": ["The moments are spins alone, and a site's is that within a sphere whose radius is about 0.4 of its atom's shortest bond.", "A label such as Ba1 counts that element's sites, in the structure's order.", "The polarisation is averaged over about 0.1 eV.", "r²SCAN can give a metal moments that are too large, or that the real one lacks, and can choose the wrong order."], "caution": "Some of these results are doubtful; see the notes after them.", "structure": {"cell": {"a": 7.199, "b": 8.712, "c": 10.761, "beta": 101.81}, "sites": [["Ba", "2e", 0.1161, 0.25, 0.0478], ["Ba", "2e", 0.7817, 0.25, 0.6598], ["Ba", "4f", 0.3466, 0.5129, 0.778], ["Sr", "2e", 0.217, 0.25, 0.4365], ["Ag", "2e", 0.6323, 0.25, 0.9589]], "relaxed_in": "r²SCAN", "starting_structure": "a calculated one from the Alexandria database"}, "values": {"magnetic_order": "ferromagnetic", "kind_of_order_is_decided_in_this_method": false, "net_moment_μB_per_formula_unit": 0.84, "magnetisation_T": 0.03, "site_moments_μB": {"Ba1": 0.05, "Ba2": 0.05, "Sr": 0.1}, "spin_polarisation_at_fermi_level_percent": 14}, "ground_state": {"method": "r²SCAN", "program": "dft", "energy_above_hull_meV_per_atom": 40}, "notes_on_the_results": {"notes": ["By their coarse meshes of k-points, the list's energies can be several meV off.", "In a separate calculation of its elastic constants at 0 K, a strain lowered the structure's energy, so it came out mechanically unstable. These values are for it undistorted.", "The magnetic order is undecided, since a rougher run with opposed spins, which are slight within the atomic spheres, ended near or below parallel spins and wasn't followed up. The values are for the lowest of the other states.", "No state is clearly lower than this one, of those found from six collinear starts. The list's distances and energies, per magnetic atom, are from rougher runs with fewer k-points, on the structure relaxed from parallel spins. With the two compared states relaxed and with the full k-points, the best other state lies 72 meV per magnetic atom higher. Most of the moment lies outside the spheres of the atoms that count as magnetic, so these energies aren't couplings between those atoms' spins. One rougher run, whose opposed spins are slight within the atomic spheres, ended 1.5 meV per magnetic atom below parallel spins, and isn't counted among the other states. So parallel spins may lead by less or not at all. The atoms that count as magnetic here are half of the Ba and all of the Sr."]}}